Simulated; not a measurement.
{"formula": "CsErTa6Cl18", "space_group": "P-31c", "property": "orbital make-up of the electronic states", "method": {"name": "r²SCAN+rVV10, with Löwdin's projections of the states", "program": "our DFT code", "known_error": "In our tests on 61 crystals, our DFT code and VASP agreed within 0.05 eV on a centre and 1 point on a share nine times in ten, but another choice of orbitals often changes a share by 10 to 60% of itself, and typically moves a centre by 0.1 eV, or by 0.3 for an early metal's d and 0.7 for a metal's p."}, "notes": ["Our DFT code projects the states on free atoms' orbitals, made orthogonal by Löwdin's method, and our own script averages over energy, so counts and shares are approximate.", "A shell's centre is the mean energy of the middle 80% of its filled states, over all its element's atoms, and its marks are the means around their 10% and 90% points. Its count includes its share of the bonds, so a formally empty shell has one too.", "Energies are from the valence-band top, and states are counted down to −17 eV. A shell may have gaps between its marks, so its centre is a mean and needn't be a level. Weight in a distant band can pull a mark far out, and the centre too.", "The shares of the highest filled and the lowest empty state are means over any states that are degenerate with them. Those within 0.3 eV can differ, since a flatter band nearby can outweigh that state.", "The rest of the states lies in shells that aren't named, such as most elements' outer s, or in no orbital, as between the atoms. Most metals' empty p shells aren't projected on, so their neighbours' counts and shares take in part of that weight.", "The empty d shell of Cs isn't projected on, so the other atoms' shares take in part of that weight.", "The d shell of Er is wide enough to take in part of the neighbours' states, so its weight in the filled states can be too high.", "These states are calculated without spin–orbit coupling, which would split Cs 5p and Ta 5d.", "The remaining notes are on the crystal's structure and ground state.", "Er is calculated as trivalent, with its 4f electrons held in the core, so their moment and levels are left out. Its PAW file is pslibrary's, regenerated with an added f projector that was set by agreement with VASP.", "The gap of a halide in r²SCAN+rVV10 is typically 25 to 35% too narrow, by our tests.", "With spin–orbit coupling a gap in r²SCAN+rVV10 is usually too narrow, so it needn't be nearer the real one than the gap without.", "The ground state's values with spin–orbit coupling are our DFT code's without it, plus the changes that VASP finds in r²SCAN, since our DFT code can't add it with our PAW files that hold 4f electrons in the core."], "caution": "The crystal's structure or ground state is in some doubt; see the notes after the results.", "values": {"filled_shells": {"Cs 5p": {"electrons_per_atom": 6.0, "centre_eV": -9.1, "lower_mark_eV": -9.1, "upper_mark_eV": -9.0}, "Er 5d": {"electrons_per_atom": 1.6, "centre_eV": null, "lower_mark_eV": null, "upper_mark_eV": -3.6}, "Ta 5d": {"electrons_per_atom": 3.5, "centre_eV": -3.39, "lower_mark_eV": -6.5, "upper_mark_eV": -1.1}, "Cl 3p": {"electrons_per_atom": 5.4, "centre_eV": -4.84, "lower_mark_eV": -6.6, "upper_mark_eV": -3.3}}, "shares_within_0.3_eV_of_the_valence_band_top_percent": {"Ta 5d": 61, "Cl 3p": 33, "the rest": 5}, "shares_within_0.3_eV_of_the_conduction_band_bottom_percent": {"Ta 5d": 78, "Cl 3p": 17, "Er 5d": 1, "the rest": 5}, "shares_of_the_highest_filled_state_percent": {"Ta 5d": 60, "Cl 3p": 35, "the rest": 5}, "shares_of_the_lowest_empty_state_percent": {"Ta 5d": 75, "Cl 3p": 18, "the rest": 7}}, "structure": {"cell": {"a": 9.167, "c": 17.123}, "sites": [["Cs", "2c", "1/3", "2/3", 0.25], ["Er", "2d", "2/3", "1/3", 0.25], ["Ta", "12i", 0.0395, 0.1967, 0.568], ["Cl", "12i", 0.0463, 0.237, 0.3376], ["Cl", "12i", 0.0853, 0.4504, 0.6614], ["Cl", "12i", 0.1438, 0.4241, 0.0012]], "relaxed_in": "r²SCAN+rVV10", "starting_structure": "a calculated one from the Materials Project"}, "ground_state": {"method": "r²SCAN+rVV10", "program": "our DFT code", "energy_above_hull_meV_per_atom": 0, "magnetic_order_without_4f_moments": "none"}, "notes_on_the_results": {"notes": ["Part of Er 5d lies far down, among the s bands, which pull its lower mark down to −16.5 eV, and can pull its centre too, which comes out at −6.48 eV, so neither is given as a value.", "The highest energy at which Cs 5p holds most of the states is −9.08 eV, and the next band begins 1.50 eV above that.", "The remaining notes are on the crystal's structure and ground state.", "The ground state's band edges weren't searched for again with spin–orbit coupling, so its gap with that may be too wide."]}, "run_times": {"this_property": ["Our DFT code, r²SCAN+rVV10 single point with density of states (52 atoms, 48 k-points, 196-point k-mesh for the density of states): 3.2 min on 16 vCPUs (AMD EPYC)."]}}